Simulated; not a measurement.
{"formula": "Cs3La2CeTe6", "space_group": "C2/m", "property": "electric field gradients and quadrupole couplings", "method": {"name": "r²SCAN+rVV10", "program": "dft", "known_error": "In our tests on 74 crystals, none a known magnet or with a U, 83 quadrupole couplings lay typically 10% from the measured ones, but small ones can be far off, and in four salts with nearly degenerate d orbitals Fe's Mössbauer splittings were mostly 1.6 to 3 times too large."}, "notes": ["The gradients are for atoms at rest. Vzz is the tensor's principal value of largest size. A coupling is the size of eQVzz/h, for the isotope's tabulated quadrupole moment Q (Stone, IAEA, INDC(NDS)-0833, 2021). A site's number counts its element's sites in the structure's order.", "Spin–orbit coupling is left out, which can move the gradients at and beside Ce and Te. In our tests it moved some heavy elements' by next to nothing, and Bi's in Bi₂Se₃ by over half.", "The gradients are those of the magnetic state, whose order, uneven filling of the orbitals or slight distortion can give a site a gradient or an asymmetry that the structure's symmetry forbids. Where it makes a site's atoms differ, the largest is given. An NQR line leaves out the hyperfine field of that order, which would split it.", "The remaining notes are on the crystal's structure and ground state.", "r²SCAN leaves the 4f electron of trivalent Ce at the Fermi level, which can make an insulator a metal. A partly filled 4f shell has several states in r²SCAN, and a calculation can end in one that is up to 0.1 eV per atom above the lowest.", "r²SCAN+rVV10 can choose the wrong magnetic order, or give one to a crystal that really has none."], "caution": "The crystal's structure or ground state is in some doubt; see the notes after the results.", "values": {"sites": {"Cs1": {"Vzz_1e21_V_per_m2": -8.21, "asymmetry": 0.01, "isotope": "133Cs", "quadrupole_coupling_size_MHz": 0.681, "highest_NQR_line_MHz": 0.146}, "Cs2": {"Vzz_1e21_V_per_m2": -8.2, "asymmetry": 0.0, "isotope": "133Cs", "quadrupole_coupling_size_MHz": 0.68, "highest_NQR_line_MHz": 0.146}, "La": {"Vzz_1e21_V_per_m2": 2.26, "asymmetry": 0.01, "Vzz_axis": "at 57° to its shortest bond (to Te)", "isotope": "139La", "quadrupole_coupling_size_MHz": 11.3, "highest_NQR_line_MHz": 2.41}, "Ce": {"Vzz_1e21_V_per_m2": null}, "Te1": {"Vzz_1e21_V_per_m2": 0.46, "asymmetry": 0.29}, "Te2": {"Vzz_1e21_V_per_m2": 0.44, "asymmetry": 0.21}}}, "structure": {"cell": {"a": 8.167, "b": 14.145, "c": 9.261, "beta": 107.1}, "sites": [["Cs", "2a", 0, 0, 0], ["Cs", "4g", 0, 0.3326, 0], ["La", "4h", 0, 0.1666, 0.5], ["Ce", "2d", 0, 0.5, 0.5], ["Te", "4i", 0.2351, 0, 0.6983], ["Te", "8j", 0.2315, 0.3345, 0.6979]], "relaxed_in": "r²SCAN+rVV10", "starting_structure": "a calculated one from the Alexandria database"}, "ground_state": {"method": "r²SCAN+rVV10", "program": "dft", "energy_above_hull_meV_per_atom": 0, "magnetic_order": "ferromagnetic", "kind_of_order_is_decided_in_this_method": false}, "notes_on_the_results": {"notes": ["In 10²¹ V/m², Vzz comes out as +1.44 (asymmetry 0.04) at Ce. That isn't given as a value, since the f shell may be partly filled, and this calculation can't be relied on for which of its orbitals are filled.", "The remaining notes are on the crystal's structure and ground state.", "The magnetic order is undecided, since the lowest states are too close to rank with confidence. The spins lie 8.2 Å or more apart and hardly couple, so they would be paramagnetic at all but the lowest temperatures.", "Beside the open 4f shell of trivalent Ce, the gap in r²SCAN+rVV10 usually opens at the 4f levels, and one of this size was typically a third of HSE06's in our tests."]}, "run_times": {"this_property": ["r²SCAN+rVV10 single point with electric field gradients (12 atoms, 96 k-points, spin-polarised): 69 s on 16 vCPUs (Intel Xeon)."]}}